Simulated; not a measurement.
{"property": "hyperfine couplings of a paramagnetic defect, as ESR and ENDOR would see them", "host": "θ-Al₂O₃", "formula": "Al2O3", "defect": "N on a site of O next to a vacancy of Al", "symbol": "N_O–v_Al", "charge": 1, "spin_S": "1/2", "lies_on": "site 1 of Al's 2 kinds (4 O at a mean 1.77 Å in the crystal) and site 1 of O's 3 kinds (3 Al at a mean 1.83 Å in the crystal)", "method": "Every coupling is calculated by DFT, and not measured, in the plane-wave PAW program VASP 6.6.1 (a patched build), with the tensors as in Szász, Hornos, Marsman and Gali (Phys. Rev. B 88, 075202). Each is under its method's name: the screened hybrid HSE06; DD-PBE0, an unscreened hybrid with a share of 1/ε∞ = 0.332 of exact exchange (with ε∞ from r²SCAN in our DFT code); the meta-GGA r²SCAN; or the GGA PBEsol. With less exact exchange a trapped carrier tends to spread further. The cell has 190 sites, on r²SCAN's lattice from our DFT code, with the Γ point alone, a cutoff of 400 eV and the PAW files Al_GW, N and O. The starting structure and the spin came from an earlier search over sites, shapes and spins, in r²SCAN and HSE06 in our DFT code. HSE06 relaxed it at that spin, aiming at forces under 0.05 eV/Å. Each method was then made self-consistent at that one structure and spin, from HSE06's orbitals. The contact term includes VASP's perturbative term for the core's polarisation at N and O, which VASP finds with a GGA's potential in every method. It leaves out the frozen core's polarisation at Al. The calculation is scalar-relativistic, with no spin–orbit coupling, and so has no g shift and no orbital term. It has no vibrations either. Nuclear spins, moments and abundances are from EasySpin's table, after Stone (IAEA INDC(NDS)-0658 and 0650).", "lab_check": "For nuclei other than transition-metal guests' own, the method passed its check against 73 measured couplings of 45 centres: HSE06's median error in a coupling's size was 7%, with 65 within 30%. DD-PBE0's was 7%, r²SCAN's 10% and PBEsol's 19%. HSE06's median error in 16 measured quadrupole couplings' sizes was 8%, and 58 of 71 centres had the point group of their source's model. Signs weren't checked, and many of the measured values were read from abstracts or from others' tables. Another 8 measured centres have no finished calculation.", "known_error": "In tests in HSE06 on a few centres, the largest coupling of the atom with the most spin changed by up to 7% in a cell twice as large (5 centres, in SiC, AlN, Si₃N₄ and HfO₂), by up to 3% with a higher cutoff and finer grids (9 centres), and by under 1% when relaxed further (10). In the first two of those tests, weaker couplings changed by up to 11% and 6%. All of those were at the Γ point. For five more centres in smaller cells of InGaZnO₄, In₂O₃ and ZnO, three of them at a mean-value point, the higher cutoff and finer grids changed none by over 4%. In narrower gaps the spin reaches further, and the errors are larger: for Se⁺ in Si, in PBEsol, 512 sites on a mesh changed the nearest Si's coupling by about 20%, and a weaker one by over a factor of two. Each PAW file was tested on a few small radicals or free ions, against all-electron X2C in PySCF in the same functional, with the coupling's operator by our own code. Each isotope below has VASP's error in a for the worst test with s-like spin, and for the worst with pure p or d spin, whose a comes from polarisation alone, where there was such a test. Those errors are percentages of the all-electron HSE06 value, and a positive one lies on the side away from zero. With p or d spin, much of r²SCAN's and PBEsol's difference from HSE06 in a is this error in the core's treatment, so b and the atoms' spins compare the functionals more fairly. The field gradients weren't tested in that way. Quadrupole couplings of B, Zn, Ga, Ge and In may be somewhat off. Searching 61 defects again, with three times the random moves, found a lower state at 7 of their 183 stable charges (4%).", "definitions": "Couplings are for H = S·A·I, with the state's whole spin S, and include the sign of the isotope's magnetic moment. The isotropic part a is the contact term. The axial part b is half of the dipolar principal value of largest size, so an axial tensor has a + 2b along its axis and a − b across it. At g = 2, 28.0 MHz splits a line by 1 mT. Vzz is the electric field gradient's principal value of largest size, and η is |Vxx − Vyy|/|Vzz|. In the methods other than HSE06, b and Vzz are from the principal values whose axes lie nearest to HSE06's. An atom's spin is the net spin, in electrons, of all the space that is nearer to it than to any other atom, so a vacancy's is shared among its neighbours. The parts by angular momentum are those within its PAW sphere, which misses much of a diffuse orbital and can take in some of a neighbour's. Places are in Å from the defect's middle. They and the axes are in the Cartesian frame of the primitive cell below. A small v is a vacancy.", "notes": ["The quadrupole coupling of Al may be somewhat too small, through its PAW file."], "structure_in_HSE06": {"in_words": "One Al lies between the sites, with 6 O at 1.85 to 2.00 Å. One N lies 0.98 Å from a 4-fold site of Al, with 1 O at 1.20 Å. A 4-fold site of Al is empty, 1.64 Å from the Al and 4.34 Å from the N. A 3-fold site of O is empty, 3.38 Å from the Al and 6.06 Å from the N. The two empty sites are 1.75 Å apart. Those two atoms are 2.73 Å apart. A host's atom between the sites, with an empty site beside it, has sometimes just swung aside, with its bonds whole.", "atoms_as_element_x_y_z_spin": ["Al 0.11 0.14 0.58 0.00", "N 1.35 -0.35 2.96 0.73", "O 1.11 0.02 4.08 0.16", "O 0.46 -1.26 -0.59 0.00", "O 0.46 1.49 -0.63 0.00", "O -1.80 0.10 0.47 0.00", "O -0.19 1.48 1.89 0.02", "O -0.17 -1.26 1.93 0.00", "O 2.10 0.13 0.80 0.02", "Al -0.56 -1.53 -3.96 0.00", "Al -0.56 1.77 -3.95 0.00", "O -0.44 0.11 -5.01 0.00", "O 3.63 -1.33 2.81 0.01", "Al 0.80 -2.70 2.29 0.01"]}, "spin_on_all_atoms_by_element": {"HSE06": {"Al": 0.03, "N": 0.73, "O": 0.24}, "DD-PBE0": {"Al": 0.03, "N": 0.74, "O": 0.23}, "r²SCAN": {"Al": 0.03, "N": 0.72, "O": 0.25}, "PBEsol": {"Al": 0.04, "N": 0.68, "O": 0.28}}, "isotopes": {"¹⁴N": {"I": "1", "γ/2π_MHz/T": 3.078, "Q_barn": 0.02044, "natural_abundance_percent": 99.632, "tests_on_radicals": {"with s-like spin": {"all_electron_a_in_HSE06_MHz": 127, "VASP's_error_percent": {"HSE06": 2, "r²SCAN": 13, "PBEsol": 5}}, "with pure p spin": {"all_electron_a_in_HSE06_MHz": 26.2, "VASP's_error_percent": {"HSE06": 6, "r²SCAN": 67, "PBEsol": 22}}, "VASP's_error_in_b_in_HSE06_percent": 3}}, "²⁷Al": {"I": "5/2", "γ/2π_MHz/T": 11.103, "Q_barn": 0.1466, "natural_abundance_percent": 100.0, "tests_on_radicals": {"with s-like spin": {"all_electron_a_in_HSE06_MHz": 640, "VASP's_error_percent": {"HSE06": -1, "r²SCAN": -5, "PBEsol": 0}}, "with pure p spin": {"all_electron_a_in_HSE06_MHz": -118, "VASP's_error_percent": {"HSE06": 4, "r²SCAN": 11, "PBEsol": -4}}, "VASP's_error_in_b_in_HSE06_percent": 0}}, "¹⁷O": {"I": "5/2", "γ/2π_MHz/T": -5.774, "Q_barn": -0.0256, "natural_abundance_percent": 0.038, "tests_on_radicals": {"with s-like spin": {"all_electron_a_in_HSE06_MHz": -275, "VASP's_error_percent": {"HSE06": 3, "r²SCAN": 15, "PBEsol": 6}}, "with pure p spin": {"all_electron_a_in_HSE06_MHz": -58.8, "VASP's_error_percent": {"HSE06": 5, "r²SCAN": 69, "PBEsol": 19}}, "VASP's_error_in_b_in_HSE06_percent": 2}}}, "about_the_shells": "No symmetry was imposed on the runs. The approximate point group has those of the crystal's operations that keep the nearby atoms within 0.07 Å (0.2 Å in a flexible network, if its bonds match), and the main spins and their couplings within 15%, in HSE06 or on a mesh if one was run. Spins and tensors are averaged over it, since the supercell and its k-point often have less symmetry than the defect. Where they split like nuclei by more than that, the group found is too low. A shell is the nuclei of one element that lie about as far from the defect's middle and whose principal values match within about 5% of the largest, by symmetry or by chance. Its values are their mean, and its place, neighbours and axis are those of one of them. Only the defect's own atoms, those with the most spin and the most strongly coupled are given, and none that lies nearly as close to the defect's image in the next cell. The values are for one frozen structure, whose spin can be gathered on fewer atoms than ESR finds. A real centre that hops or tunnels between like distortions shows their average, and one on another of the host's sites may differ.", "approximate_point_group": "C1", "shells": [{"nucleus": "¹⁴N", "count": 1, "role": "the defect's own and the one with the most spin in HSE06", "place_Å": "1.35 -0.35 2.96", "neighbours": "1 O at 1.20 Å", "spin_on_each_atom": {"HSE06": 0.729, "DD-PBE0": 0.742, "r²SCAN": 0.717, "PBEsol": 0.679}, "spin_in_its_sphere_in_HSE06": {"s": 0.015, "p": 0.534}, "isotropic_a_MHz": {"HSE06": 18.0, "DD-PBE0": 21.0, "r²SCAN": 34.9, "PBEsol": 10.5}, "core's_part_of_a_in_HSE06_MHz": -45.5, "axial_b_MHz": {"HSE06": 44.5, "DD-PBE0": 45.6, "r²SCAN": 44.6, "PBEsol": 39.7}, "principal_values_in_HSE06_MHz": [107, -29.5, -23.5], "axis_of_b_in_HSE06": "-0.09 0.93 -0.37", "quadrupole_coupling_eQVzz/h_MHz": {"HSE06": 6.9, "DD-PBE0": 7.26, "r²SCAN": 6.24, "PBEsol": 5.79}, "η_in_HSE06": 0.43}, {"nucleus": "²⁷Al", "count": 1, "role": "the defect's own", "place_Å": "0.11 0.14 0.58", "from_the_nearest_atom_with_the_most_spin_Å": 2.73, "neighbours": "6 O at 1.85 to 2.00 Å", "spin_on_each_atom": {"HSE06": 0.0, "DD-PBE0": 0.0, "r²SCAN": 0.0, "PBEsol": 0.0}, "isotropic_a_MHz": {"HSE06": -0.24, "DD-PBE0": -0.41, "r²SCAN": -0.01, "PBEsol": 0.74}, "axial_b_MHz": {"HSE06": 0.75, "DD-PBE0": 0.76, "r²SCAN": 0.75, "PBEsol": 0.75}, "principal_values_in_HSE06_MHz": [1.26, -1.02, -0.97], "axis_of_b_in_HSE06": "0.43 -0.13 0.89", "quadrupole_coupling_eQVzz/h_MHz": {"HSE06": 6.32, "DD-PBE0": 6.36, "r²SCAN": 6.05, "PBEsol": 6.23}, "η_in_HSE06": 0.7}, {"nucleus": "¹⁷O", "count": 1, "place_Å": "1.11 0.02 4.08", "from_the_nearest_atom_with_the_most_spin_Å": 1.2, "neighbours": "1 N at 1.20 Å and 2 Al at 2.00 to 2.07 Å", "spin_on_each_atom": {"HSE06": 0.165, "DD-PBE0": 0.16, "r²SCAN": 0.166, "PBEsol": 0.17}, "spin_in_its_sphere_in_HSE06": {"s": 0.001, "p": 0.115}, "isotropic_a_MHz": {"HSE06": -8.37, "DD-PBE0": -11.0, "r²SCAN": -17.3, "PBEsol": 2.39}, "core's_part_of_a_in_HSE06_MHz": 23.3, "axial_b_MHz": {"HSE06": -32.9, "DD-PBE0": -33.4, "r²SCAN": -31.4, "PBEsol": -30.9}, "principal_values_in_HSE06_MHz": [-74.3, 29.0, 20.2], "axis_of_b_in_HSE06": "-0.12 0.92 -0.37", "quadrupole_coupling_eQVzz/h_MHz": {"HSE06": -5.61, "DD-PBE0": -5.7, "r²SCAN": -5.63, "PBEsol": -5.23}, "η_in_HSE06": 0.98}, {"nucleus": "²⁷Al", "count": 1, "place_Å": "0.82 -1.51 5.34", "from_the_nearest_atom_with_the_most_spin_Å": 2.7, "neighbours": "6 O at 1.83 to 2.00 Å", "spin_on_each_atom": {"HSE06": 0.015, "DD-PBE0": 0.014, "r²SCAN": 0.015, "PBEsol": 0.017}, "spin_in_its_sphere_in_HSE06": {"s": 0.004, "p": 0.006, "d": 0.003}, "isotropic_a_MHz": {"HSE06": 35.6, "DD-PBE0": 33.4, "r²SCAN": 39.7, "PBEsol": 46.3}, "axial_b_MHz": {"HSE06": 3.83, "DD-PBE0": 3.71, "r²SCAN": 3.88, "PBEsol": 4.2}, "principal_values_in_HSE06_MHz": [43.3, 32.0, 31.6], "axis_of_b_in_HSE06": "-0.20 -0.68 0.71", "quadrupole_coupling_eQVzz/h_MHz": {"HSE06": 3.86, "DD-PBE0": 3.93, "r²SCAN": 3.53, "PBEsol": 3.53}, "η_in_HSE06": 0.71}, {"nucleus": "²⁷Al", "count": 1, "place_Å": "0.83 1.67 5.28", "from_the_nearest_atom_with_the_most_spin_Å": 3.12, "neighbours": "6 O at 1.83 to 2.07 Å", "spin_on_each_atom": {"HSE06": 0.01, "DD-PBE0": 0.01, "r²SCAN": 0.011, "PBEsol": 0.013}, "spin_in_its_sphere_in_HSE06": {"s": 0.002, "p": 0.004, "d": 0.002}, "isotropic_a_MHz": {"HSE06": 15.9, "DD-PBE0": 14.4, "r²SCAN": 18.4, "PBEsol": 23.8}, "axial_b_MHz": {"HSE06": 2.45, "DD-PBE0": 2.37, "r²SCAN": 2.48, "PBEsol": 2.74}, "principal_values_in_HSE06_MHz": [20.8, 13.6, 13.4], "axis_of_b_in_HSE06": "-0.15 0.73 0.67", "quadrupole_coupling_eQVzz/h_MHz": {"HSE06": 7.91, "DD-PBE0": 8.01, "r²SCAN": 7.45, "PBEsol": 7.43}, "η_in_HSE06": 0.46}, {"nucleus": "¹⁷O", "count": 1, "place_Å": "2.10 0.13 0.80", "from_the_nearest_atom_with_the_most_spin_Å": 2.34, "neighbours": "4 Al at 1.87 to 2.00 Å", "spin_on_each_atom": {"HSE06": 0.022, "DD-PBE0": 0.02, "r²SCAN": 0.026, "PBEsol": 0.032}, "spin_in_its_sphere_in_HSE06": {"s": 0.002, "p": 0.019}, "isotropic_a_MHz": {"HSE06": -11.3, "DD-PBE0": -11.2, "r²SCAN": -12.6, "PBEsol": -11.8}, "core's_part_of_a_in_HSE06_MHz": 3.1, "axial_b_MHz": {"HSE06": -4.38, "DD-PBE0": -4.06, "r²SCAN": -5.04, "PBEsol": -5.68}, "principal_values_in_HSE06_MHz": [-20.1, -6.99, -6.87], "axis_of_b_in_HSE06": "-0.39 0.08 0.92", "quadrupole_coupling_eQVzz/h_MHz": {"HSE06": 2.42, "DD-PBE0": 2.48, "r²SCAN": 2.35, "PBEsol": 2.16}, "η_in_HSE06": 0.76}, {"nucleus": "¹⁷O", "count": 1, "place_Å": "-0.19 1.48 1.89", "from_the_nearest_atom_with_the_most_spin_Å": 2.63, "neighbours": "3 Al at 1.74 to 1.90 Å", "spin_on_each_atom": {"HSE06": 0.016, "DD-PBE0": 0.015, "r²SCAN": 0.019, "PBEsol": 0.023}, "spin_in_its_sphere_in_HSE06": {"s": 0.001, "p": 0.013}, "isotropic_a_MHz": {"HSE06": -8.24, "DD-PBE0": -8.25, "r²SCAN": -9.72, "PBEsol": -8.33}, "core's_part_of_a_in_HSE06_MHz": 2.12, "axial_b_MHz": {"HSE06": -3.14, "DD-PBE0": -2.98, "r²SCAN": -3.54, "PBEsol": -3.85}, "principal_values_in_HSE06_MHz": [-14.5, -5.14, -5.06], "axis_of_b_in_HSE06": "-0.60 0.66 -0.44", "quadrupole_coupling_eQVzz/h_MHz": {"HSE06": 3.15, "DD-PBE0": 3.17, "r²SCAN": 2.98, "PBEsol": 2.89}, "η_in_HSE06": 0.44}, {"nucleus": "¹⁷O", "count": 1, "place_Å": "3.63 -1.33 2.81", "from_the_nearest_atom_with_the_most_spin_Å": 2.48, "neighbours": "3 Al at 1.76 to 1.89 Å", "spin_on_each_atom": {"HSE06": 0.009, "DD-PBE0": 0.008, "r²SCAN": 0.009, "PBEsol": 0.013}, "spin_in_its_sphere_in_HSE06": {"s": 0.001, "p": 0.007}, "isotropic_a_MHz": {"HSE06": -4.96, "DD-PBE0": -4.83, "r²SCAN": -5.3, "PBEsol": -5.26}, "core's_part_of_a_in_HSE06_MHz": 1.22, "axial_b_MHz": {"HSE06": -2.0, "DD-PBE0": -1.9, "r²SCAN": -2.09, "PBEsol": -2.35}, "principal_values_in_HSE06_MHz": [-8.95, -3.02, -2.91], "axis_of_b_in_HSE06": "0.99 -0.03 -0.12", "quadrupole_coupling_eQVzz/h_MHz": {"HSE06": 2.96, "DD-PBE0": 3.03, "r²SCAN": 2.71, "PBEsol": 2.57}, "η_in_HSE06": 0.25}], "agreement_between_methods": {"about": "Each is against HSE06. The overlap is 1 − Σ|s − s′|/Σ(|s| + |s′|) over all atoms, and is 1 where their spins are the same. The counts and the mean are over the shells above that have a principal value of 5 MHz or more in HSE06, and the mean is of the changes' sizes, in the principal value whose axis lies nearest to that of HSE06's largest.", "DD-PBE0": {"overlap_of_the_atoms'_spins": 0.99, "shells_with_the_same_sign_of_a": "7 of 7", "same_strongest_shell": true, "mean_change_in_the_largest_principal_value_percent": 5}, "r²SCAN": {"overlap_of_the_atoms'_spins": 0.99, "shells_with_the_same_sign_of_a": "7 of 7", "same_strongest_shell": true, "mean_change_in_the_largest_principal_value_percent": 11}, "PBEsol": {"overlap_of_the_atoms'_spins": 0.95, "shells_with_the_same_sign_of_a": "6 of 7", "same_strongest_shell": true, "mean_change_in_the_largest_principal_value_percent": 20}}, "host_crystal": {"space_group": "C2/m", "primitive_cell_Å": ["0.0000 2.9100 0.0000", "-1.3533 0.0000 5.4554", "5.9045 -1.4550 -0.0128"], "supercell_matrix": [[4, -1, 0], [1, -1, -2], [3, 2, 1]], "nearest_image_Å": 12.9}, "run_times": ["a rough start in PBEsol or PBEsol+U, an HSE06 relaxation, and the couplings in HSE06 and then in the three other methods, in VASP (189 atoms): 6,615 s on 16 vCPUs (Intel Xeon)."]}